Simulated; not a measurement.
{"formula": "BaAu3In2", "space_group": "Cmcm", "property": "Bader charges", "method": {"name": "r²SCAN, with Bader's analysis of the density", "program": "our DFT code", "known_error": "In our tests on over 100 crystals, our DFT code's and VASP's mean charges of an element differed by 0.01 e in the median, and by about 0.3 e at most, in perchlorates, where our DFT code's match a calculation with all the electrons."}, "notes": ["Sites are numbered by element in the order of the structure's list, and are given only where an element's atoms differ by 0.05 e or more.", "A Bader charge is not an oxidation state: in a salt it's usually smaller, and in an alloy it also counts how the atoms share the space.", "Our own script averages the atoms' charges, and gives any maximum of the density on a bond between two like atoms of a non-metal or metalloid to those atoms.", "Electrons between the atoms, as in an electride, count as an atom's unless the density has a maximum there.", "The values leave out spin–orbit coupling."], "structure": {"cell": {"a": 11.26, "b": 8.628, "c": 6.228}, "sites": [["Ba", "4c", 0, 0.1776, 0.25], ["Au", "4c", 0, 0.5771, 0.25], ["Au", "8g", 0.171, 0.8012, 0.25], ["In", "8e", 0.2986, 0, 0]], "relaxed_in": "r²SCAN", "starting_structure": "a calculated one from the Alexandria database"}, "values": {"mean_charges_e": {"Ba": 1.38, "Au": -0.84, "In": 0.56}, "charges_of_unlike_sites_e": {"Au1": -0.76, "Au2": -0.88}, "mean_basin_volumes_Å3": {"Ba": 28.5, "Au": 27.6, "In": 20.0}}, "ground_state": {"method": "r²SCAN", "program": "our DFT code", "energy_above_hull_meV_per_atom": 29, "magnetic_order": "none"}, "run_times": {"this_property": ["Our DFT code, r²SCAN single point with Bader charges (12 atoms, 288 k-points): 17 s on 16 vCPUs (AMD EPYC)."]}}